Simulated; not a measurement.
{"formula": "Y3CrS6", "space_group": "Pnnm", "property": "relaxed structure and formation energy", "method": {"name": "r²SCAN", "program": "dft", "known_error": "On compounds other than oxides and halides in our tests, it missed measured formation enthalpies by 0.06 eV per atom and volumes by 1.6% on average. Its competing phases and elements may have used any of our builds. Put on one zero, their energies agreed within 0.13 meV per atom in nine of ten, but about one magnetic run in fifty ended in another state."}, "notes": ["A learned potential took the relaxation's first steps, and DFT finished it. No distortion of lower symmetry was looked for, except any that an order of spins or orbitals brings, so the crystal may be unstable against one.", "The hull is built from a list of measured and predicted phases of these elements, in the same method. Most of those were relaxed by a learned potential and then loosely by DFT, which in a few left the potential's cell as it was.", "In our tests the cohesive energies of 22 transition metals missed by 0.4 eV per atom on average, and a compound carries its elements' errors in proportion.", "A label such as Y1 counts that element's sites, in the structure's order.", "Our list of phases has no other structure of this formula, so none was compared.", "The relaxed crystal is itself among the listed phases, one from the Materials Project.", "r²SCAN can choose the wrong magnetic order, or give one to a crystal that really has none."], "caution": "Some of these results are doubtful; see the notes after them.", "values": {"formation_energy_eV_per_atom": -2.062, "energy_above_hull_meV_per_atom": 6, "cohesive_energy_eV_per_atom": 5.42, "band_gap_eV": 0.78, "gap_is_direct": false, "least_direct_gap_eV": 0.8, "density_g_per_cm3": 4.23, "volume_Å3_per_atom": 20.05, "magnetic_order": "ferromagnetic", "kind_of_order_is_decided_in_this_method": false, "net_moment_μB_per_formula_unit": 3.0, "dimensions_of_bonding": 3, "is_polar": false, "nearest_neighbours_Å": {"Cr–S": 2.35, "Y–S": 2.72}, "neighbours": {"Y1": "8 S at 2.75 to 3.14 Å [1 more S at 3.70 Å]", "Y2": "7 S at 2.72 to 2.86 Å", "Y3": "8 S at 2.77 to 2.93 Å", "Cr1 and Cr2": "6 S at 2.35 to 2.49 Å [CrS₆ octahedron, angles 80 to 100°]", "S1 and S4": "5 Y at 2.73 to 3.01 Å", "S2": "1 Cr at 2.35 Å and 3 Y (1 at 2.72 and 2 at 2.77 Å)", "S3": "1 Cr at 2.42 Å and 4 Y (2 at 2.78 and 2 at 2.86 Å)", "S5 and S6": "2 Cr at 2.46 to 2.49 Å (98 to 100° apart) and 3 Y at 2.82 to 3.14 Å"}, "shortest_distances_of_other_pairs_Å": {"Y–Cr": 3.61, "Y–Y": 3.73, "Cr–Cr": 3.77}, "lowest_mixture_of_other_formulas": [{"formula": "Y2S3", "space_group": "Ia-3", "share_of_atoms": 0.75, "formation_energy_eV_per_atom": -2.408, "structure_is_by_analogy": true}, {"formula": "Cr2S3", "space_group": "R-3", "share_of_atoms": 0.25, "formation_energy_eV_per_atom": -1.044, "structure_is_from": "the Materials Project"}], "energy_above_that_mixture_meV_per_atom": 6}, "structure": {"cell": {"a": 13.318, "b": 15.973, "c": 3.769}, "sites": [["Y", "4g", 0.2436, 0.099, 0], ["Y", "4g", 0.3178, 0.8527, 0], ["Y", "4g", 0.4514, 0.2792, 0], ["Cr", "2a", 0, 0, 0], ["Cr", "2c", 0, 0.5, 0], ["S", "4g", 0.1044, 0.2472, 0], ["S", "4g", 0.1194, 0.8917, 0], ["S", "4g", 0.1802, 0.4803, 0], ["S", "4g", 0.1879, 0.7104, 0], ["S", "4g", 0.4171, 0.5748, 0], ["S", "4g", 0.4792, 0.0975, 0]], "relaxed_in": "r²SCAN", "before_relaxation": {"source": "a calculated one from the Materials Project", "space_group": "Pnnm", "cell": {"a": 13.318, "b": 15.962, "c": 3.769}, "sites": [["Y", "4g", 0.2431, 0.0988, 0], ["Y", "4g", 0.3185, 0.8528, 0], ["Y", "4g", 0.4507, 0.2791, 0], ["Cr", "2a", 0, 0, 0], ["Cr", "2c", 0, 0.5, 0], ["S", "4g", 0.1037, 0.2473, 0], ["S", "4g", 0.1199, 0.8918, 0], ["S", "4g", 0.1802, 0.4802, 0], ["S", "4g", 0.1886, 0.7105, 0], ["S", "4g", 0.4174, 0.5749, 0], ["S", "4g", 0.4788, 0.0975, 0]]}}, "notes_on_the_results": {"notes": ["Through its 8 S, Y1 shares faces with 3 Y, edges with 5 Y and 3 Cr, and corners with 5 Y and 2 Cr. Through its 7 S, Y2 shares a face with 1 Y, edges with 7 Y and 2 Cr, and corners with 5 Y and 1 Cr. Through its 8 S, Y3 shares faces with 4 Y, edges with 4 Y and 2 Cr, and corners with 4 Y and 2 Cr. Through its 6 S, Cr1 shares edges with 6 Y and 2 Cr, and corners with 6 Y. Through its 6 S, Cr2 shares edges with 8 Y and 2 Cr, and corners with 4 Y.", "The formation energy is relative to hcp Y (ferromagnetic in r²SCAN, unlike the real metal; the moments lower that metal by about 40 meV per Y atom), antiferromagnetic bcc Cr and orthorhombic S₈.", "The Y₂S₃ in the mixture lies 9 meV per atom below a measured form, which is in space group P2_1/m (COD 4030479).", "The magnetic order is undecided, since the lowest states are too close to rank with confidence.", "The gap depends on the order: in r²SCAN and on the same k-points, another state, with opposed spins and no net moment, has a gap that is 0.09 eV wider.", "The band gap runs from the top of the valence bands at Γ in the majority spin to the bottom of the conduction bands at Γ in the other. The least direct gap within one spin lies at Γ.", "Without a U, the gap in r²SCAN of a compound with moments on an open d shell can be several times too narrow."]}, "run_times": {"relaxation_and_ground_state": ["The learned potential PET-OMat, first guess at the structure, which DFT may not use (40 atoms): 12 s on 4 vCPUs (AMD EPYC).", "r²SCAN single point, 22 runs: from 13 s (40 atoms, 28 k-points, light settings) to 2.8 min (160 atoms, 12 k-points, spin-polarised, light settings) on 16 vCPUs (AMD EPYC), summing to 16 min.", "r²SCAN relaxation (40 atoms, 28 k-points, spin-polarised, 6 steps): 42 s on 16 vCPUs (AMD EPYC).", "r²SCAN single point with band energies, 2 runs (40 atoms, 60 k-points, spin-polarised): 33 s (bands at 9 k-points) and 80 s (bands at 58 k-points) on 16 vCPUs (AMD EPYC).", "Together these used 5.0 vCPU-hours."]}}